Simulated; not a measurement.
{"formula": "Al2SiO5", "space_group": "Pnnm", "property": "point defect", "of": {"defect": "F on O's site", "site": ["O", "4g", 0.0773, 0.1371, 0]}, "method": {"name": "HSE06 supercell at one k-point, with the atoms held where r²SCAN left them after a search in PBEsol, and corrected for its size", "program": "VASP 6.6.1, with our DFT code for the band gap and the permittivities, and pydefect 0.10.1 for the correction", "known_error": "Twenty donors' levels were 0.13 eV from measured ones on average, but the eight deeper than 0.1 eV were 0.3 off and the worst 1.2."}, "notes": ["The remaining notes are on the crystal's structure and ground state.", "The gap in r²SCAN is typically 20 to 30% too narrow, by our tests."], "caution": "Some of these results are doubtful; see the notes after them.", "structure": {"cell": {"a": 7.791, "b": 7.897, "c": 5.558}, "sites": [["Al", "4e", 0, 0, 0.2418], ["Al", "4g", 0.1297, 0.3612, 0], ["Si", "4g", 0.2462, 0.7484, 0], ["O", "4g", 0.0773, 0.1371, 0], ["O", "4g", 0.1029, 0.5999, 0], ["O", "4g", 0.4247, 0.6376, 0], ["O", "8h", 0.2298, 0.8666, 0.2396]], "relaxed_in": "r²SCAN", "starting_structure": "a measured one from the Crystallography Open Database"}, "values": {"host_band_gap_eV": 6.83, "stable_charges": null, "transition_levels": [{"charges": "+1/-1", "above_valence_band_eV": null, "below_conduction_band_eV": null}]}, "ground_state": {"method": "r²SCAN", "program": "our DFT code", "energy_above_hull_meV_per_atom": 0, "magnetic_order": "none"}, "notes_on_the_results": {"notes": ["Charges from +1 to −1 were calculated, in a supercell of 64 atoms whose images lie 9.6 Å apart. There, at one mean-value k-point, away from Γ, VASP relaxed 14 defect structures with PBEsol, and then, with r²SCAN, the best at each charge that the defect held. A relaxation stops, often at its first step in the second functional, once it is predicted to gain under 4 meV more in the first or 8 meV in the second, and that gain is counted. One that runs out of steps may have up to 50 meV left. The size correction (after Kumagai and Oba) uses a static permittivity of 5.4 to 8.6 by axis. Of three sites it is on the one that is lowest at a charge of +1, by 0.73 and 0.87 eV in PBEsol. Its other charges were started only there, and on another site its levels may differ. Of the four sites that O has, only three were calculated.", "VASP then ran HSE06 on three of the defect's structures and on the perfect cell, with the atoms held. Those are the states that were stable in r²SCAN or might become so, and the hybrid hasn't tested any other charge. The valence-band top is the perfect cell's highest level, moved by r²SCAN's step from its k-point to the true top, and the gap of 6.8 eV is HSE06's by our DFT code.", "As the Fermi level rises through the gap, the defect's charge seems to go from +1 to −1. (+1/−1) isn't settled: at a charge of 0, the study in r²SCAN, with self-interaction taken out, traps its electron, and the hybrid binds it less than that study does, and by under 0.6 eV if at all, on a structure from that study. Whatever that state's energy, the charges +1 and −1 cross 6.34 eV above the valence-band top and 0.48 eV below the conduction-band bottom, so the donor level is at least that deep. The charge of −1 may not be stable at all, since the state at a charge of 0 may lie lower.", "Counting from the valence-band top, the study from r²SCAN's energies, in the same gap, has (+1/0) at 6.00 eV. That study's energy at a charge of 0 isn't plain r²SCAN's, whose self-interaction tends to spread a carrier. The trapped electron's energy is taken from its orbital, as calculated in the same structure without that carrier. Not all of that study's levels are settled.", "At a charge of +1, it has 3 Al at 1.97 Å, where O had 3 Al at 1.82 Å. At a charge of −1, it has 1 Al at 1.82 Å, where O had 3 Al at 1.82 Å (of which 2 Al are now 3.16 Å away), and lies 2.0 Å off the site.", "With self-interaction taken out, the study in r²SCAN traps an electron 0.83 eV from the conduction-band bottom, at a charge of 0. Methods can differ by half an eV or more on such a carrier, even on one structure.", "These further numbers aren't settled. A state at a charge of 0 isn't counted, since a carrier is bound less than in r²SCAN with its self-interaction taken out. If it is counted, then by HSE06's own states, at +1, 0 and −1, (+1/0) lies 0.07 eV inside the conduction band.", "At a charge of −1 it has moved so far that it is really an interstitial beside a vacancy. Only the nearest neighbours are listed, so longer bonds may be left out.", "No starting structure put a second electron into the first one's distortion, so a state with two may lie lower than any here, which would deepen its level or add one.", "HSE06 often makes so wide a gap too narrow, by a few tenths of an eV or, in the widest, by over 2 eV, so levels may lie further from one edge or both than is given, and one just inside the true gap may be missed.", "Another form of this crystal is 2 meV per atom lower, so this one may be unstable to a distortion that this supercell can't hold."]}, "run_times": {"this_property": ["Our DFT code, r²SCAN single point (32 atoms, 24 k-points): 11 s on 4 vCPUs (AMD EPYC).", "Our DFT code, HSE06 single point (32 atoms, 16 k-points): 43 s on 16 vCPUs (AMD EPYC).", "Our DFT code, r²SCAN single point with band energies (32 atoms, 54 k-points, bands at 4 k-points): 16 s on 4 vCPUs (AMD EPYC).", "Our DFT code, r²SCAN DFPT Γ-point phonons, permittivity and Born charges with their ground state (32 atoms, 24 k-points, further k-points of its own for the field's response): 50 s on 16 vCPUs (AMD EPYC).", "pydefect, finite-size charge corrections, 19 runs: 2 to 3 s each on 4 vCPUs (AMD EPYC), summing to 47 s.", "Its runs, timed or not, include those on the perfect crystal, and the semilocal search for the defect's structures."]}}